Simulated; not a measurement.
{"material": "amorphous Ti₀.₆Ga₀.₄O₁.₈ on InSb", "family": "amorphous insulators on silicon, germanium and other cubic channels", "design": {"channel": "InSb", "host": "Ti", "guest": "Ga", "share": 0.4, "nitrogen": 0}, "what": "one cell of amorphous Ti₀.₆Ga₀.₄O₁.₈", "formula": "Ga16Ti24O72", "method": "Quenched from the melt with the learned potential PET-MAD, which also gave the vibrations, and relaxed with its cell in r²SCAN (our DFT code). The gap with vibrations is from one snapshot, so its difference from the gap at rest is noisy. A gap is at Γ. It passes over one filled level for every 20 anions, and up to as many empty ones that are spread over fewer than ten atoms. The optical permittivity is from r²SCAN in VASP.", "check_against_measurements": {"summary": "This method failed its check, against internal photoemission from one group on 12 channels and photoemission from seven groups on silicon. Between channels, a change in the insulator's conduction edge over the channel's valence edge was 0.68 eV off (root mean square), where 0.5 was allowed and predicting no change gives 0.70. A change of insulator was 0.69 eV off for electrons, against 0.64, and 0.87 for holes, against 0.92. Without silica, both were about twice as far off as predicting no change. Against internal photoemission, the conduction edges of insulators other than silica lay 0.5 eV too low on silicon, on average, and 0.5 eV too high on germanium. Barriers for holes were 0.7 eV too high on average, and Al₂O₃'s and HfO₂'s on silicon 0.9 to 2.3 eV too high. Nine of the alloy channels weren't compared, SiGe among them. The channel's gap, which the barrier for electrons subtracts, is unchecked, as are the density, the permittivity and the bonds.", "properties": {}}, "caveats": ["By our own rule, a cell is partly crystallised if its cations' strongest Bragg peak is over half a perfect crystal's. Glassy ones have 0.15 to 0.4 of it, and some lie between.", "The hybrid's gaps of these glasses can miss those of real films by about 2 eV either way. Silica's is 9.9 eV against a measured 8.9 (Afanas'ev and Stesmans, 2000)."], "quench_ps": 14.7, "partly_crystallised": false, "density_g_cm3": 3.839, "optical_permittivity_zz": 4.047, "gap_ev": {"r2scan": 3.374, "hse06": 4.613, "dielectric_dependent_pbe0": 5.352, "dielectric_dependent_pbe0_with_vibrations": 5.085}, "cations": {"Ga": {"anions_around": 4.438, "median_bond_angstrom": 1.878}, "Ti": {"anions_around": 5.25, "median_bond_angstrom": 1.923}}, "largest_force_left_ev_angstrom": 0.04, "structure_from_learned_potential": {"lattice_angstrom": [[11.397, 0.0, 0.0], [0.0, 11.397, 0.0], [0.0, 0.0, 11.397]], "sites_fractional": [["O", 0.7212, 0.7916, 0.8926], ["O", 0.9354, 0.8985, 0.0927], ["O", 0.0807, 0.5962, 0.0392], ["Ti", 0.2311, 0.5376, 0.0261], ["Ga", 0.5793, 0.3233, 0.7764], ["O", 0.5847, 0.1609, 0.7455], ["O", 0.0871, 0.0496, 0.2162], ["Ti", 0.6263, 0.0328, 0.3282], ["Ga", 0.5543, 0.8185, 0.9031], ["O", 0.4672, 0.698, 0.795], ["Ga", 0.9633, 0.2693, 0.0779], ["O", 0.162, 0.7941, 0.2018], ["O", 0.9298, 0.9653, 0.8325], ["Ga", 0.8101, 0.4784, 0.7561], ["Ga", 0.5019, 0.0406, 0.8078], ["Ga", 0.9437, 0.5341, 0.9791], ["Ti", 0.6121, 0.5084, 0.276], ["O", 0.8692, 0.73, 0.4772], ["Ti", 0.7094, 0.4199, 0.9952], ["O", 0.5778, 0.3276, 0.9871], ["O", 0.6494, 0.1723, 0.4244], ["O", 0.8096, 0.3367, 0.4333], ["Ti", 0.863, 0.8836, 0.494], ["Ti", 0.2673, 0.8198, 0.034], ["O", 0.8713, 0.3977, 0.0327], ["O", 0.6904, 0.933, 0.4431], ["O", 0.8851, 0.1765, 0.6627], ["Ga", 0.3178, 0.3927, 0.2651], ["O", 0.6716, 0.5384, 0.1148], ["O", 0.4727, 0.4175, 0.2225], ["O", 0.5156, 0.3089, 0.6087], ["O", 0.767, 0.0824, 0.2591], ["O", 0.6862, 0.3378, 0.2098], ["O", 0.3729, 0.8515, 0.9206], ["O", 0.3102, 0.3947, 0.4257], ["Ti", 0.2575, 0.2588, 0.0298], ["Ti", 0.7731, 0.248, 0.3079], ["O", 0.1095, 0.3176, 0.0388], ["O", 0.2979, 0.2574, 0.1822], ["O", 0.0767, 0.317, 0.5478], ["O", 0.9258, 0.1305, 0.0084], ["Ga", 0.846, 0.68, 0.3279], ["O", 0.979, 0.9336, 0.5834], ["O", 0.9279, 0.1459, 0.4294], ["O", 0.8803, 0.6729, 0.0415], ["O", 0.3269, 0.4051, 0.9976], ["Ti", 0.4137, 0.7061, 0.4643], ["Ti", 0.5801, 0.7767, 0.2185], ["O", 0.5689, 0.9349, 0.1994], ["O", 0.5871, 0.4391, 0.4283], ["Ti", 0.0006, 0.0008, 0.9777], ["O", 0.5074, 0.0168, 0.5709], ["O", 0.9181, 0.2424, 0.2286], ["O", 0.1043, 0.5647, 0.6219], ["O", 0.5223, 0.639, 0.3054], ["Ga", 0.8411, 0.8297, 0.7903], ["Ga", 0.7198, 0.6757, 0.0163], ["O", 0.5422, 0.1434, 0.1679], ["Ga", 0.9746, 0.0469, 0.6926], ["O", 0.373, 0.1321, 0.9931], ["O", 0.55, 0.8947, 0.7504], ["Ti", 0.9382, 0.0674, 0.2949], ["O", 0.1501, 0.071, 0.953], ["O", 0.3473, 0.0049, 0.7613], ["O", 0.3661, 0.8201, 0.5764], ["O", 0.2268, 0.5129, 0.2019], ["O", 0.3241, 0.944, 0.1402], ["O", 0.6821, 0.535, 0.6552], ["O", 0.4594, 0.0663, 0.3609], ["O", 0.1159, 0.8323, 0.9854], ["Ti", 0.1506, 0.6211, 0.3015], ["Ti", 0.616, 0.8794, 0.5968], ["Ti", 0.1988, 0.9472, 0.2515], ["Ti", 0.3506, 0.8163, 0.7476], ["O", 0.4765, 0.4504, 0.7883], ["O", 0.272, 0.2619, 0.836], ["Ga", 0.5391, 0.6026, 0.6868], ["Ti", 0.9211, 0.2745, 0.5476], ["O", 0.9902, 0.6738, 0.2532], ["Ga", 0.5715, 0.1655, 0.5671], ["O", 0.5534, 0.9873, 0.9555], ["Ga", 0.5372, 0.2967, 0.1392], ["O", 0.2398, 0.9653, 0.4009], ["O", 0.2086, 0.5324, 0.8533], ["O", 0.9616, 0.5111, 0.8223], ["Ga", 0.4459, 0.4167, 0.5122], ["Ti", 0.2306, 0.1056, 0.8179], ["O", 0.9236, 0.9203, 0.3457], ["Ti", 0.3942, 0.9615, 0.4506], ["O", 0.7292, 0.3533, 0.8276], ["O", 0.7322, 0.5533, 0.9021], ["O", 0.2149, 0.7494, 0.7575], ["O", 0.2757, 0.6741, 0.3927], ["O", 0.2838, 0.4121, 0.6492], ["O", 0.7583, 0.5484, 0.358], ["O", 0.5708, 0.7452, 0.0551], ["Ti", 0.1667, 0.4413, 0.5332], ["O", 0.5794, 0.7335, 0.5656], ["O", 0.4649, 0.8371, 0.3726], ["O", 0.9621, 0.7298, 0.7631], ["Ti", 0.0842, 0.6316, 0.7582], ["Ti", 0.3155, 0.4169, 0.8028], ["Ga", 0.7374, 0.4732, 0.5056], ["O", 0.1248, 0.0965, 0.7107], ["O", 0.4329, 0.571, 0.563], ["O", 0.7669, 0.8797, 0.6522], ["Ti", 0.0094, 0.7616, 0.1043], ["O", 0.7319, 0.7557, 0.2368], ["O", 0.8619, 0.4229, 0.6111], ["O", 0.1004, 0.5146, 0.398], ["O", 0.3137, 0.6674, 0.0465], ["Ti", 0.4633, 0.0364, 0.0825]]}, "structure_after_r2scan": {"lattice_angstrom": [[10.98, 0.068, 0.023], [0.068, 12.076, -0.033], [0.023, -0.033, 11.144]], "sites_fractional": [["O", 0.7121, 0.7762, 0.8774], ["O", 0.9295, 0.8991, 0.0757], ["O", 0.0806, 0.5694, 0.0839], ["Ti", 0.2394, 0.5551, 0.0269], ["Ga", 0.5812, 0.3082, 0.7801], ["O", 0.5866, 0.1547, 0.7418], ["O", 0.0993, 0.0666, 0.2081], ["Ti", 0.6302, 0.0393, 0.3128], ["Ga", 0.5474, 0.824, 0.899], ["O", 0.4775, 0.6906, 0.7819], ["Ga", 0.9617, 0.2663, 0.0763], ["O", 0.1468, 0.8228, 0.172], ["O", 0.906, 0.9587, 0.8316], ["Ga", 0.8058, 0.4761, 0.7682], ["Ga", 0.4996, 0.0349, 0.7892], ["Ga", 0.9451, 0.5308, 0.9984], ["Ti", 0.6148, 0.5226, 0.2844], ["O", 0.8831, 0.7563, 0.4814], ["Ti", 0.7003, 0.4127, 0.0095], ["O", 0.5688, 0.323, 0.9997], ["O", 0.6413, 0.1738, 0.4131], ["O", 0.8112, 0.3352, 0.4356], ["Ti", 0.8778, 0.9021, 0.4887], ["Ti", 0.2431, 0.8251, 0.0124], ["O", 0.8761, 0.3948, 0.0358], ["O", 0.6964, 0.9455, 0.4336], ["O", 0.871, 0.1766, 0.6664], ["Ga", 0.3344, 0.406, 0.2723], ["O", 0.6714, 0.5377, 0.1217], ["O", 0.494, 0.4266, 0.233], ["O", 0.5297, 0.3099, 0.6089], ["O", 0.7784, 0.0898, 0.2525], ["O", 0.6968, 0.3312, 0.1995], ["O", 0.3624, 0.8465, 0.8932], ["O", 0.3139, 0.4005, 0.4319], ["Ti", 0.2786, 0.2771, 0.0353], ["Ti", 0.7751, 0.2484, 0.3081], ["O", 0.1231, 0.2918, 0.0593], ["O", 0.3512, 0.2741, 0.1877], ["O", 0.0823, 0.3114, 0.5551], ["O", 0.9317, 0.1332, 0.0066], ["Ga", 0.8459, 0.6866, 0.3434], ["O", 0.9902, 0.9558, 0.5879], ["O", 0.9319, 0.1511, 0.4352], ["O", 0.8714, 0.6668, 0.0437], ["O", 0.3274, 0.4213, 0.0011], ["Ti", 0.4057, 0.7043, 0.4434], ["Ti", 0.5731, 0.7843, 0.2193], ["O", 0.5808, 0.9356, 0.1886], ["O", 0.59, 0.4523, 0.4404], ["Ti", 0.991, 0.002, 0.9688], ["O", 0.5031, 0.0237, 0.5651], ["O", 0.9278, 0.244, 0.233], ["O", 0.0909, 0.5491, 0.6214], ["O", 0.5154, 0.6448, 0.3081], ["Ga", 0.837, 0.8254, 0.7813], ["Ga", 0.7068, 0.6642, 0.0047], ["O", 0.5553, 0.1384, 0.1623], ["Ga", 0.9593, 0.0541, 0.7062], ["O", 0.3465, 0.1271, 0.0085], ["O", 0.5391, 0.8921, 0.7392], ["Ti", 0.9504, 0.0808, 0.2959], ["O", 0.1616, 0.9813, 0.9652], ["O", 0.335, 0.0393, 0.7601], ["O", 0.3717, 0.8219, 0.5641], ["O", 0.2561, 0.5209, 0.2032], ["O", 0.3358, 0.9343, 0.1313], ["O", 0.6969, 0.5458, 0.6544], ["O", 0.4532, 0.0505, 0.3439], ["O", 0.0959, 0.7645, 0.9624], ["Ti", 0.1385, 0.6035, 0.2914], ["Ti", 0.6178, 0.8883, 0.5816], ["Ti", 0.2001, 0.9539, 0.2361], ["Ti", 0.3538, 0.7885, 0.7325], ["O", 0.4703, 0.4222, 0.8038], ["O", 0.2704, 0.2632, 0.8549], ["Ga", 0.5652, 0.634, 0.6561], ["Ti", 0.9203, 0.2719, 0.5559], ["O", 0.9914, 0.6874, 0.2593], ["Ga", 0.5683, 0.1671, 0.5633], ["O", 0.5403, 0.9852, 0.9472], ["Ga", 0.5304, 0.2889, 0.1574], ["O", 0.2316, 0.958, 0.3948], ["O", 0.204, 0.5361, 0.8603], ["O", 0.9581, 0.5214, 0.8353], ["Ga", 0.4449, 0.4273, 0.5355], ["Ti", 0.2318, 0.0998, 0.8624], ["O", 0.9427, 0.9374, 0.3401], ["Ti", 0.3887, 0.9551, 0.4432], ["O", 0.7293, 0.351, 0.8378], ["O", 0.7169, 0.5399, 0.907], ["O", 0.214, 0.7256, 0.7363], ["O", 0.2592, 0.6753, 0.3835], ["O", 0.2934, 0.4188, 0.6476], ["O", 0.7716, 0.5542, 0.369], ["O", 0.5664, 0.7473, 0.0526], ["Ti", 0.1629, 0.4361, 0.5346], ["O", 0.5997, 0.746, 0.5456], ["O", 0.458, 0.8353, 0.3562], ["O", 0.9537, 0.7252, 0.7435], ["Ti", 0.0758, 0.6275, 0.7563], ["Ti", 0.311, 0.4105, 0.8137], ["Ga", 0.7475, 0.4686, 0.5098], ["O", 0.0849, 0.1076, 0.7968], ["O", 0.4366, 0.5865, 0.5556], ["O", 0.7671, 0.8947, 0.6469], ["Ti", 0.9963, 0.7645, 0.0977], ["O", 0.7251, 0.7546, 0.2508], ["O", 0.8623, 0.4101, 0.6245], ["O", 0.0952, 0.4995, 0.3874], ["O", 0.3098, 0.6874, 0.0456], ["Ti", 0.4655, 0.0331, 0.0866]]}, "run_times": ["r²SCAN and HSE06 on the channel's crystal in our DFT code (8 atoms): 59 s on 16 vCPUs (AMD EPYC).", "melt, quench and vibrations of the glass with PET-MAD, 6 runs (112 atoms): 2,426 to 2,593 s each on 4 vCPUs (AMD EPYC).", "r²SCAN relaxation of the glass in our DFT code, 6 runs (112 atoms): 169 to 519 s each on 16 vCPUs (AMD EPYC).", "levels of the glass in our DFT code, once with HSE06 and twice with dielectric-dependent PBE0, 6 runs (112 atoms): 354 to 638 s each on 16 vCPUs (AMD EPYC).", "melt and quench of the insulator on the channel with PET-MAD, 10 runs (296 atoms): 779 to 1,493 s each on 16 vCPUs (Intel Xeon).", "r²SCAN relaxation of the stack in our DFT code, 10 runs (296 atoms): 512 to 1,084 s each on 16 vCPUs (AMD EPYC, Intel Xeon)."]}